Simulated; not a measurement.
{"formula": "KCeAgTe4", "space_group": "Pmmn", "property": "altermagnetism and spin splitting", "method": {"name": "r²SCAN+rVV10", "program": "dft", "known_error": "Its classing of a given order agreed with a second analysis for all 137 antiferromagnets in our tests, so it is as sure as the calculated order and structure."}, "notes": ["These values belong to the calculated collinear order, which may well not be the real one, and another order would have others.", "The values leave out spin–orbit coupling.", "The remaining notes are on the crystal's structure and ground state.", "r²SCAN leaves the 4f electron of trivalent Ce at the Fermi level, which can make an insulator a metal. A partly filled 4f shell has several states in r²SCAN, and a calculation can end in one that is up to 0.1 eV per atom above the lowest.", "r²SCAN+rVV10 can give a metal moments that are too large, or that the real one lacks, and can choose the wrong order."], "caution": "The crystal's structure or ground state is in some doubt; see the notes after the results.", "values": {"is_altermagnet": false, "largest_spin_moment_within_a_sphere_μB": 0.98}, "structure": {"origin_choice": 2, "cell": {"a": 4.436, "b": 4.491, "c": 21.491}, "sites": [["K", "2a", 0.25, 0.25, 0.1497], ["Ag", "2b", 0.25, 0.75, 0.9996], ["Ce", "2a", 0.25, 0.25, 0.5968], ["Te", "2a", 0.25, 0.25, 0.4442], ["Te", "2a", 0.25, 0.25, 0.9172], ["Te", "2b", 0.25, 0.75, 0.2862], ["Te", "2b", 0.25, 0.75, 0.7132]], "relaxed_in": "r²SCAN+rVV10", "starting_structure": "a calculated one from the Alexandria database"}, "ground_state": {"method": "r²SCAN+rVV10", "program": "dft", "energy_above_hull_meV_per_atom": 0, "magnetic_order": "antiferromagnetic", "kind_of_order_is_decided_in_this_method": false}, "notes_on_the_results": {"notes": ["In the calculated order, spins are parallel out to 4.49 Å, and opposed in all of the Ce–Ce pairs at 5.22 Å and in none at 6.31 Å. The real crystal's pattern can be another.", "It isn't an altermagnet, since a translation takes one spin's atoms to the other's, which makes the two spins' bands the same at every k-point. None of the orders that were searched is one.", "The remaining notes are on the crystal's structure and ground state.", "The crystal's structure is within 0.1 Å of space group P4/nmm.", "The crystal's relaxation began in space group Pmn2_1 with 14 atoms in the primitive cell, and ended within 0.03 Å of the higher symmetry of space group Pmmn.", "The magnetic order is undecided, since the states that were compared may fill their orbitals differently.", "Spin–orbit coupling takes the ground state's density of states at the Fermi level from 0.32 to 0.17 per eV per atom."]}}